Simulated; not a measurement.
{"material": "Cmcm TaB(010) on Fm-3m Rh(111)", "family": "joints between two conductors", "design": {"substrate": "Rh", "film": "TaB", "fit": 1}, "method": "One abrupt interface between two stoichiometric slabs in vacuum, at 0 K, with the film strained to the substrate. Indices are on the axes of each space group's standard setting. Each crystal was relaxed beforehand in r²SCAN+rVV10 in VASP. The learned potential PET-MAD ranked its faces and endings, and with D3 chose the arrangement, and but for magnetic metals and some other magnets set the film's thinning and inner displacements and each slab's far face, which DFT holds as they are. r²SCAN+rVV10 in our DFT code (PAW, 480 eV, dipole correction) relaxed up to 6 Å on each side of the interface, and the same atoms of each slab alone, for up to three pairs of endings. The values are those of the pair whose joined cell has the lowest energy in that DFT, once their unlike far faces are allowed for. The joined cells have the same atoms, and what one far face costs more than another is taken from single points of the same method, on slabs as wide as one repeat of the ending, which have those far faces, as the potential relaxed them, under the same top.", "check_against_measurements": {"summary": "The works were compared with published values for 30 pairs. The 6 pairs of solid elements, whose values rest on estimated surface energies, were 0.27 J/m² off (root mean square), but the 24 of a metal on a carbide, nitride or boride, mostly measured as liquid drops and then raised by 28% (the median by which the solid metals' calculated surface energies exceed their liquids' measured surface tensions), were 1.3 J/m² too high on average, and their differences hardly beat predicting none (1.15 against 1.26 J/m²). The work functions of 41 faces, nearly all of elements, were 0.31 eV off, and 0.11 eV too low on average. Works between other compounds, and the distance, are unchecked. About a fifth of the library was added after this comparison: most of its magnets, ordered alloys and semimetals, every crystal of over 24 atoms, and those with Pr, Nd or a noble gas.", "properties": {"work of separation": {"bar": "missed, with an error in a change of 1.18 J/m², against a bar of 0.45 and 1.44 for predicting no change", "least_change_taken_as_resolved": "1.45 J/m²"}, "contact potential": {"bar": "missed, with an error in a change of 0.41 eV, against a bar of 0.30 and 0.82 for predicting no change", "least_change_taken_as_resolved": "0.45 eV"}}}, "warnings": ["Nothing tests how far the two crystals would react in time, or whether this interface could be grown. Other faces, endings or oxygen contents can give very different values."], "caution": "Some of these results are doubtful; see the notes after them.", "substrate": {"formula": "Rh", "space_group": "Fm-3m", "lattice_lengths_A": [3.795, 3.795, 3.795], "face": "(111)", "cells_in_the_ending": 1, "outer_planes_before_relaxing": "Rh, Rh at 2.2 Å", "bare_work_function_eV": 5.21}, "film": {"formula": "TaB", "space_group": "Cmcm", "lattice_lengths_A": [3.273, 8.664, 3.15], "face": "(010)", "cells_in_the_ending": 1, "outer_planes_before_relaxing": "B, Ta at 0.7 Å, Ta at 2.5 Å", "on_the_relaxed_bare_face": "each element's outermost atom lies at a depth of 0.0 Å for B and 0.4 Å for Ta", "note": "The lattice lengths are the unstrained crystal's, and the bare levels the strained film's.", "bare_work_function_eV": 4.94}, "fit": "3 cells of TaB(010) on 5 of Rh(111), with [101] along [1-21], in 31.2 Å² and 66 atoms; the film is strained by +3.1% and −2.3% in the plane and +0.1% along its normal", "values": {"work_of_separation_J_per_m2": 5.82, "shortest_distance_across_A": 2.09, "contact_potential_eV": -0.28}, "standard_errors": {}, "definitions": {"work_of_separation_J_per_m2": "The energy to part the interface into two relaxed slabs, with the film still strained.", "shortest_distance_across_A": "The shortest distance between an atom of the substrate and one of the film.", "contact_potential_eV": "The film's work function less the substrate's, on the bare faces that join."}, "search": ["the learned potential PET-MAD, with D3's dispersion, relaxed 32 placings of 2 pairs of endings, and has a work of separation of 6.16 J/m² for this one", "TaB ends, before relaxing and in one cell of its face, in B, Ta at 0.7 Å, Ta at 2.5 Å"], "other_endings": ["in the same DFT with TaB ending in Ta, B at 0.7 Å, B at 1.8 Å, Ta at 2.5 Å, which ranks 0.45 J/m² behind: contact potential −0.86 eV and work of separation 6.10 J/m², with a bare work function of 4.35 eV for TaB and Ta–Rh nearest across (its joined cell's furthest atom, of Ta, moved 0.11 Å)"], "bonding": "shortest distance across 2.09 Å (B–Rh, the film's atom first); contacts within 1.17 times their covalent radii and 0.7 Å of both atoms' shortest: B–Rh 22.5 per nm² at 2.09–2.30 Å, Ta–Rh 22.5 per nm² at 2.61–2.82 Å", "structure": {"cell_A": [[0.0, 4.647, 0.0], [-6.708, -2.324, 0.0], [0.0, 0.0, 38.4]], "symbols": "Rh Rh Rh Rh Rh Rh Rh Rh Rh Rh Rh Rh Rh Rh Rh Rh Rh Rh Rh Rh Rh Rh Rh Rh Rh Rh Rh Rh Rh Rh B Ta Ta B B Ta Ta B B Ta Ta B B Ta Ta B B Ta Ta B B Ta Ta B B Ta Ta B B Ta Ta B B Ta Ta B", "substrate_atoms": 30, "positions_from_the_learned_potential_A": [[-4.02, 0.77, 7.17], [-5.37, 1.55, 9.31], [-5.36, 0.0, 11.47], [-4.02, 0.78, 13.66], [-5.36, 1.58, 15.82], [-5.36, -0.02, 17.98], [-1.34, 0.77, 7.17], [-2.68, 1.55, 9.31], [-2.68, 0.0, 11.47], [-1.34, 0.78, 13.66], [-2.69, 1.55, 15.82], [-2.64, -0.08, 18.07], [-2.68, 3.1, 7.17], [-4.02, -0.78, 9.31], [-4.02, 2.33, 11.47], [-2.68, 3.11, 13.66], [-4.01, -0.77, 15.84], [-4.05, 2.31, 18.16], [-5.36, -1.55, 7.17], [-6.71, -0.78, 9.31], [-6.7, -2.32, 11.47], [-5.36, -1.54, 13.67], [-0.01, 1.56, 15.84], [-6.66, 2.31, 18.16], [-6.71, 0.77, 7.17], [-1.34, 3.87, 9.31], [-1.34, 2.33, 11.47], [-6.7, 0.78, 13.66], [-1.32, 3.88, 15.83], [-1.37, 2.25, 18.07], [-0.88, 3.49, 31.23], [-0.88, 1.17, 30.86], [-0.88, 3.49, 28.96], [-0.88, 1.17, 28.29], [-6.47, 2.33, 27.18], [-6.47, 0.01, 26.48], [-6.47, 2.33, 24.67], [-6.47, 0.01, 23.95], [-0.88, 3.49, 22.88], [-0.88, 1.17, 22.17], [-0.9, 3.49, 20.36], [-0.88, 1.14, 19.79], [-5.35, -1.15, 31.23], [-5.35, 1.17, 30.86], [-5.35, -1.15, 28.96], [-5.35, 1.17, 28.29], [-4.24, 0.01, 27.18], [-4.24, 2.33, 26.48], [-4.24, 0.01, 24.67], [-4.24, 2.33, 23.95], [-5.36, -1.15, 22.88], [-5.36, 1.17, 22.15], [-5.35, -1.15, 20.35], [-5.36, 1.22, 19.68], [-3.12, 1.17, 31.23], [-3.12, 3.49, 30.86], [-3.12, 1.17, 28.96], [-3.12, 3.49, 28.29], [-2.0, 2.33, 27.18], [-2.0, 0.01, 26.48], [-2.0, 2.33, 24.67], [-2.0, 0.01, 23.96], [-3.12, 1.17, 22.88], [-3.12, 3.49, 22.17], [-3.1, 1.17, 20.36], [-3.13, 3.46, 19.79]], "relaxed_positions_A": [[-4.02, 0.77, 7.17], [-5.37, 1.55, 9.31], [-5.36, 0.0, 11.47], [-4.02, 0.79, 13.65], [-5.36, 1.58, 15.82], [-5.37, -0.0, 18.02], [-1.34, 0.77, 7.17], [-2.68, 1.55, 9.31], [-2.68, 0.0, 11.47], [-1.34, 0.79, 13.66], [-2.69, 1.56, 15.83], [-2.62, -0.08, 18.07], [-2.68, 3.1, 7.17], [-4.02, -0.78, 9.31], [-4.02, 2.33, 11.47], [-2.68, 3.11, 13.66], [-4.01, -0.75, 15.84], [-4.06, 2.31, 18.14], [-5.36, -1.55, 7.17], [-6.71, -0.78, 9.31], [-6.7, -2.32, 11.47], [-5.36, -1.53, 13.67], [-0.0, 1.58, 15.85], [-6.65, 2.32, 18.15], [-6.71, 0.77, 7.17], [-1.34, 3.87, 9.31], [-1.34, 2.33, 11.47], [-6.7, 0.79, 13.65], [-1.32, 3.88, 15.83], [-1.4, 2.24, 18.09], [-0.87, 3.47, 31.26], [-0.87, 1.15, 30.89], [-0.87, 3.47, 28.99], [-0.88, 1.15, 28.32], [-6.47, 2.31, 27.22], [-6.47, -0.01, 26.51], [-6.47, 2.31, 24.7], [-6.46, -0.01, 23.99], [-0.87, 3.47, 22.89], [-0.88, 1.15, 22.18], [-0.89, 3.47, 20.36], [-0.87, 1.13, 19.79], [-5.34, -1.17, 31.26], [-5.34, 1.15, 30.89], [-5.35, -1.17, 28.99], [-5.35, 1.15, 28.32], [-4.23, -0.01, 27.22], [-4.23, 2.31, 26.51], [-4.23, -0.01, 24.71], [-4.23, 2.31, 23.99], [-5.35, -1.16, 22.89], [-5.35, 1.16, 22.17], [-5.35, -1.16, 20.36], [-5.35, 1.24, 19.7], [-3.11, 1.15, 31.26], [-3.11, 3.47, 30.89], [-3.11, 1.15, 28.99], [-3.11, 3.47, 28.32], [-1.99, 2.31, 27.22], [-1.99, -0.01, 26.51], [-1.99, 2.31, 24.71], [-2.0, -0.01, 23.99], [-3.11, 1.14, 22.89], [-3.11, 3.47, 22.18], [-3.1, 1.15, 20.35], [-3.11, 3.45, 19.78]], "largest_force_eV_per_A": 0.015}, "notes_on_the_results": {"warnings": ["The comparison with measurements ranked the pairs of endings by their works of separation less the learned potential's costs of cutting their faces, and wasn't repeated with this ranking."]}, "run_times": ["structure search with the learned potential PET-MAD and D3 (66 atoms): 130 s on 16 vCPUs (AMD EPYC).", "r²SCAN+rVV10 relaxation of a slab in our DFT code, 5 runs (30 to 66 atoms): 37 to 312 s each on 16 vCPUs (Intel Xeon).", "r²SCAN+rVV10 single point of a slab in our DFT code, 5 runs (30 to 66 atoms): 59 to 240 s each on 16 vCPUs (Intel Xeon).", "r²SCAN+rVV10 single points of two or three slabs that differ in their far faces, for the ranking, in our DFT code (12 to 16 atoms): 148 s on 16 vCPUs (Intel Xeon)."]}